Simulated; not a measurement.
{"formula": "ZrRh3", "space_group": "Pm-3m", "property": "sound speeds, the Debye temperature, and rough estimates of the thermal conductivity", "method": {"name": "Christoffel's equation for sound, starting from the crystal as relaxed in PBE+D3", "program": "dft", "run_in": "PBE+D3", "by_quantity": ["Debye temperature, longitudinal speed of sound, transverse speed of sound: PBE+D3, from the elastic constants"], "in_general": "The elastic constants, from strained cells in the ground state's own method, give the speeds and the Debye temperature. Cahill's model gives the conductivity of a glass, and Slack's formula a rough one for the crystal, with no scattering calculated and the anharmonicity guessed from Poisson's ratio. In our test on 51 measured crystals, with r²SCAN's elastic constants, Slack's was typically off by a factor of 2.6, either way. The ground state's own program gives the stresses. Our own scripts fit the elastic constants to them, and apply the published formulas."}, "structure": {"cell": {"a": 3.914}, "sites": [["Zr", "1a", 0, 0, 0], ["Rh", "3c", 0, 0.5, 0.5]], "relaxed_in": "PBE+D3", "starting_structure": "a measured one from the Crystallography Open Database"}, "values": {"longitudinal_sound_speed_of_a_polycrystal_in_km/s": 6.0, "shear_sound_speed_of_a_polycrystal_in_km/s": 3.36, "Debye_mean_of_the_sound_speeds_in_km/s": 3.71, "highest_sound_speed_in_any_direction_in_km/s": 6.34, "lowest_sound_speed_in_any_direction_in_km/s": 2.8, "acoustic_impedance_of_a_polycrystal_in_MRayl": 66.4, "Debye_temperature_from_the_elastic_constants_in_K": 448, "least_lattice_thermal_conductivity_at_300_K_by_Cahill's_model_in_W/(m_K)": 1.01, "lattice_thermal_conductivity_at_300_K_by_Slack's_formula_in_W/(m_K)": null}, "notes_on_the_results": {"notes": ["Sound, from the elastic constants by the DFT code's PBE+D3: in a polycrystal 6.00 km/s lengthwise and 3.36 in shear, from a bulk modulus of 232 GPa, a shear modulus of 125 GPa and a density of 11.08 g/cm³. Its acoustic impedance is 66.4 MRayl.", "The three waves' speeds in km/s are 5.60, 3.80 and 3.80 along a. Over all directions they range from 2.80 to 6.34.", "Debye temperature: 448 K, from a mean speed of 3.71 km/s, which is over the single crystal's directions and weights the slowest waves most.", "Cahill's model gives 1.01 W/(m K) at 300 K for the conductivity that its lattice would have as a glass, which is roughly the least that it could have.", "In PBE+D3 it is a metal, whose electrons carry and scatter heat, so Slack's estimate is left out."]}, "run_times": {"this_calculation": ["PBE+D3 relaxation in a fixed cell for the elastic constants, 2 runs (4 atoms, 19×19×19 k-mesh, 1 step): 7 to 8 s each on 16 vCPUs (AMD EPYC)."]}}